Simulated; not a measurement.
{"formula": "Zr4WZn3", "space_group": "P4/mmm", "property": "electric field gradients and quadrupole couplings", "method": {"name": "r²SCAN", "program": "dft", "known_error": "In our tests on 74 crystals, 83 quadrupole couplings of various elements lay typically 10% from the measured ones, and within 25% four times in five, though small ones can be far off."}, "notes": ["The gradients are for atoms at rest. Vzz is the tensor's principal value of largest size. A coupling is the size of eQVzz/h, for the isotope's tabulated quadrupole moment Q (Stone, IAEA, INDC(NDS)-0833, 2021). A site's number counts its element's sites in the structure's order.", "Spin–orbit coupling is left out, which can move the gradients at and beside W. In our tests it moved some heavy elements' by next to nothing, and Bi's in Bi₂Se₃ by over half.", "We haven't compared a gradient at W with measurement, so the known error doesn't cover it."], "caution": "Some of these results are doubtful; see the notes after them.", "values": {"sites": {"Zr1": {"Vzz_1e21_V_per_m2": 0.65, "asymmetry": 0.0, "isotope": "91Zr", "quadrupole_coupling_size_MHz": 2.78, "highest_NQR_line_MHz": 0.835}, "Zr2": {"Vzz_1e21_V_per_m2": 1.46, "asymmetry": 0.0, "isotope": "91Zr", "quadrupole_coupling_size_MHz": 6.2, "highest_NQR_line_MHz": 1.86}, "W": {"Vzz_1e21_V_per_m2": 21.9, "asymmetry": 0.0}, "Zn1": {"Vzz_1e21_V_per_m2": -0.26, "asymmetry": 0.0, "Vzz_axis": "along c", "isotope": "67Zn", "quadrupole_coupling_size_MHz": 0.767, "highest_NQR_line_MHz": 0.23}, "Zn2": {"Vzz_1e21_V_per_m2": 0.23, "asymmetry": 0.0, "Vzz_axis": "along c", "isotope": "67Zn", "quadrupole_coupling_size_MHz": 0.687, "highest_NQR_line_MHz": 0.206}}}, "structure": {"cell": {"a": 3.37, "c": 13.103}, "sites": [["Zr", "2g", 0, 0, 0.1214], ["Zr", "2g", 0, 0, 0.3747], ["W", "1c", 0.5, 0.5, 0], ["Zn", "1d", 0.5, 0.5, 0.5], ["Zn", "2h", 0.5, 0.5, 0.2503]], "relaxed_in": "r²SCAN", "starting_structure": "a calculated one from the Alexandria database"}, "ground_state": {"method": "r²SCAN", "program": "dft", "energy_above_hull_meV_per_atom": 61, "magnetic_order": "none"}, "notes_on_the_results": {"notes": ["At Zn1, a coarser mesh of k-points changes the gradient by 5%.", "At Zr1, Zr2 and W, a coarser mesh of k-points may change the gradient by up to a quarter, or by 0.04 × 10²¹ V/m² where it is small."]}, "run_times": {"this_property": ["r²SCAN single point with electric field gradients (8 atoms, 2,592 k-points): 17 s on 16 vCPUs (AMD EPYC).", "r²SCAN single point with electric field gradients (8 atoms, 1,350 k-points): 37 s on 4 vCPUs (AMD EPYC).", "Together these used 7.0 vCPU-minutes."]}}